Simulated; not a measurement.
{"formula": "ZrPt12In3", "space_group": "P4/mmm", "property": "orbital make-up of the electronic states", "method": {"name": "r²SCAN, with Löwdin's projections of the states", "program": "our DFT code", "known_error": "In our tests on 61 crystals, our DFT code and VASP agreed within 0.05 eV on a centre and 1 point on a share nine times in ten, but another choice of orbitals often changes a share by 10 to 60% of itself, and typically moves a centre by 0.1 eV, or by 0.3 for an early metal's d and 0.7 for a metal's p."}, "notes": ["Our DFT code projects the states on free atoms' orbitals, made orthogonal by Löwdin's method, and our own script averages over energy, so counts and shares are approximate.", "A shell's centre is the mean energy of the middle 80% of its filled states, over all its element's atoms, and its marks are the means around their 10% and 90% points. Its count includes its share of the bonds, so a formally empty shell has one too.", "Energies are from the Fermi level, and states are counted down to −12 eV, or −17 for Zr 4d, In 5s and In 5p. A shell may have gaps between its marks, so its centre is a mean and needn't be a level. Weight in a distant band can pull a mark far out, and the centre too.", "Densities of states are of both spins, and are converged to about 5%, except beside narrow peaks and in dips. Those at the Fermi level are averaged over about 0.1 eV, so beside a steep edge they take in its tail.", "The rest of the states lies in shells that aren't named, such as most elements' outer s, or in no orbital, as between the atoms. Most metals' empty p shells aren't projected on, so their neighbours' counts and shares take in part of that weight.", "These states are calculated without spin–orbit coupling, which would split In 5p and Pt 5d."], "values": {"filled_shells": {"Zr 4d": {"electrons_per_atom": 2.9, "centre_eV": -3.64, "lower_mark_eV": -6.2, "upper_mark_eV": -0.9}, "Pt 5d": {"electrons_per_atom": 9.0, "centre_eV": -3.23, "lower_mark_eV": -5.5, "upper_mark_eV": -1.0}, "In 5s": {"electrons_per_atom": 1.2, "centre_eV": -6.29, "lower_mark_eV": -9.1, "upper_mark_eV": -0.7}, "In 5p": {"electrons_per_atom": 2.1, "centre_eV": -4.7, "lower_mark_eV": -7.6, "upper_mark_eV": -1.5}}, "states_at_the_fermi_level_per_eV_per_atom": 0.64, "mean_states_per_eV_per_atom_in_ranges_from_the_fermi_level": {"−1.5 to 0 eV": 0.88, "−0.3 to 0 eV": 0.76, "0 to 0.3 eV": 0.46, "0 to 1.5 eV": 0.24}, "shares_at_the_fermi_level_percent": {"Pt 5d": 85, "In 5s": 3, "In 5p": 3, "Zr 4d": 2, "the rest": 7}, "states_at_the_fermi_level_per_eV_per_atom_of_its_element": {"Zr 4d": 0.2, "Pt 5d": 0.73, "In 5s": 0.1, "In 5p": 0.094}}, "structure": {"cell": {"a": 4.019, "c": 16.041}, "sites": [["Zr", "1a", 0, 0, 0], ["Pt", "1c", 0.5, 0.5, 0], ["Pt", "1d", 0.5, 0.5, 0.5], ["Pt", "2h", 0.5, 0.5, 0.2495], ["Pt", "4i", 0, 0.5, 0.1232], ["Pt", "4i", 0, 0.5, 0.3753], ["In", "1b", 0, 0, 0.5], ["In", "2g", 0, 0, 0.252]], "relaxed_in": "r²SCAN", "starting_structure": "a calculated one from the Alexandria database"}, "ground_state": {"method": "r²SCAN", "program": "our DFT code", "energy_above_hull_meV_per_atom": 0, "magnetic_order": "none"}, "notes_on_the_results": {"notes": ["Within 1.5 eV of the Fermi level the density of states, per eV and atom and averaged over about 0.1 eV, is highest (1.41) at the lower end of that range. Within 1.5 eV of the Fermi level it is lowest (0.069) at +0.75 eV."]}, "run_times": {"this_property": ["Our DFT code, r²SCAN single point with density of states (16 atoms, 243 k-points, 1,024-point k-mesh for the density of states): 36 s on 16 vCPUs (AMD EPYC)."]}}